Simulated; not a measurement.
{"fragment": "MoI4", "formula": "MoI4", "covered_by": "Cl*, 10 in the cell, or 8.1 a nm²", "face": "tetragonal MoSi₂(112)", "about": "Part of a network of reactions for the thermal atomic layer deposition of MoSi2 on itself. The slab was cut from the crystal at rev-vdW-DF2's lattice (a = 3.215, c = 7.867 Å), and is 8.3 Å thick, with its lowest 57% of atoms held and Si outermost. In rev-vdW-DF2 it had the lowest surface energy of 19 endings of 9 low-index faces that aren't polar, each in its smallest cell, at chemical potentials midway between those of the film's equilibria with its two neighbouring solids. In rev-vdW-DF2's tests of this slab with Cl, CO and an adatom, a finer k-mesh than the energies' moved an energy of adsorption by up to 0.02 eV (1.8%), a wider cell (where the site was the same) by 0.03 eV (2.3%), and more held layers by 0.09 eV (7.4%), where the percentages are of those energies' mean size. Its outer atoms shift off their symmetric places, in patterns that lie within 0.02 eV a cell of one another. The film is taken to be this form of the crystal, though it may grow in another, or be amorphous.", "method": "Plane-wave PAW DFT in our DFT code. rev-vdW-DF2 made the structures and vibrations, from starts that learned potentials proposed, and r²SCAN+rVV10, optB88-vdW and RPBE are single points on those structures. optB88-vdW is close kin to rev-vdW-DF2, so their agreement shows little. RPBE has no dispersion, so it binds large fragments too weakly, to the slab and to each other. A star marks what is adsorbed. Energies are electronic, with no zero-point energy unless they say so. PET-MAD ran with D3 dispersion. The slab is Mo24Si60, with its lowest 48 atoms held, in a cell of 1.24 nm² by 30 Å, with a dipole correction. Its k-mesh is 2×2 shifted for structures and 3×3 for energies, which are extrapolated from a Gaussian smearing of 0.2 eV. Each energy had a search for lower electronic states. rev-vdW-DF2's also tested for a magnet, and the other methods have spin only where it found one. In a bond or a structure the slab's atoms are marked (s) and the layer's (l), and z is from the slab's highest atom under the layer alone. Atoms count as bonded within 1.22 times the sum of their covalent radii plus 0.1 Å, and hollows of different stacking aren't told apart. Wavenumbers are with the slab held still, so by the reduced mass the stretch of a bond to one of its atoms is too low, by up to about half where that atom is much the lighter. The layer is held still too, so the stretch of a heavy atom's bond to one of its light atoms can be several times too low. The layer's copies are spectators, and whatever the equation names is added to them. Every structure has that same count, which stay whole on the slab but are arranged anew, and its energy is taken against the layer alone, as its own search arranged it, which needn't be the lowest way. What is added can squeeze the spectators into the rest of a small cell, which can cost more than on a wide face at this coverage. Only a metal atom that is added, bare or in a complex, may bond to spectators, and not if one of its ligands is their like. Any other bond to one counts as another species, and so as another step. Whether such a layer would form, or last at a process's temperature, isn't tested here.", "the_layer_alone_in_rev-vdW-DF2": {"copies_by_their_bonds": {"Cl to 1 Si": 7, "Cl to 1 Mo and 1 Si": 3}, "it_rebuilds_the_face": "It moves atoms of the slab by up to about 1.3 Å."}, "known_errors": ["Against 9 binding energies of H, O and small molecules on Ru, Rh and Ir, derived from measurements, the mean absolute error was 0.33 eV (29% of the mean size) in rev-vdW-DF2, 0.49 (43%) in r²SCAN+rVV10, 0.33 (29%) in optB88-vdW and 0.29 (25%) in RPBE. In rev-vdW-DF2, all of them were too strong. RPBE's error is mostly that of NH₃ and two alkanes, which it binds too weakly or not at all. In rev-vdW-DF2, 7 differences between them of over 0.2 eV (0.61 on average) were 25% off, and 100% had the right sign. So rev-vdW-DF2 missed our pass mark (0.2 eV and 25%, with differences under 50% off and 85% right in sign). Trends between faces are barely tested. No measured case had a halogen, a precursor or a large ligand, or was on Mo or a compound.", "In all 26 whole reactions that were checked against tabulated enthalpies (of metal halides, carbonyls and RuO₄), all four methods put the way from the gaseous precursor to the film too far uphill, by a mean 1.6 to 1.9 eV a molecule (47% to 57% of the mean size). Their spread doesn't show this error, and how it's shared among the steps is unknown.", "That check is of clean faces. Among spectators only two values were checked, water's binding among O on Ru and CO's barrier to burning among O on Rh (with 0.44 of a layer, against the measured 0.5), and the mean absolute error was 0.18 eV (20% of the mean size) in rev-vdW-DF2, 0.33 (37%) in r²SCAN+rVV10, 0.18 (21%) in optB88-vdW and 0.27 (30%) in RPBE. These are too few for a pass.", "A lower arrangement may exist. A fragment that is no step's reactant has seldom had such a start.", "Of 161 random states and tops on covered faces, a search twice as long from another seed found one lower by over 0.1 eV for 29 (18%), by 1.12 eV at most, and only a higher one for 25. It found one for 1 of the 2 that had none.", "In 14 random cases with no spin in the narrower cells, VASP's r²SCAN+rVV10 gave the saddles' heights over their two ends within 0.008 eV of this program's on average (1.0% of their mean size), and 0.04 eV at worst."], "search": "The learned potential PET-MAD relaxed 112 starts, and then 144 changes to the lowest. The starts brought the free molecule down onto the layer or into a hole in it, or took its poses from the clean face, so a lower form may lie behind a barrier. Some were set aside, as it broke up (16 starts); one of the slab's atoms left its site (12 starts); a spectator rose out of contact with the slab (8 starts). Another learned potential relaxed the lowest again. DFT relaxed 5 of the proposed structures.", "reaction": "MoI4(g) → MoI4*", "its_energy_eV": {"covered": {"rev-vdW-DF2": -0.58, "r²SCAN+rVV10": -0.58, "optB88-vdW": -0.78, "RPBE": 0.28, "range": "1.06 eV, 191% of their mean size (0.20 eV without RPBE)", "signs": "differ, but only by RPBE's"}, "clean": {"rev-vdW-DF2": -3.43, "r²SCAN+rVV10": -3.49, "optB88-vdW": -3.39, "RPBE": -1.66}}, "rise_from_the_clean_face_eV": {"rev-vdW-DF2": 2.85, "r²SCAN+rVV10": 2.91, "optB88-vdW": 2.61, "RPBE": 1.94, "range": "0.97 eV, 38% of their mean size (0.30 eV without RPBE)", "signs": "agree"}, "entrance": {"about": "A rough estimate of what it costs to get through the layer. PET-MAD pressed the molecule through the layer onto the slab and lifted it off in several ways, and DFT relaxed only the highest point of the lowest one or two, with the height of its centre held and springs that keep its bonds from stretching far, which can raise it. A point whose layer then moved by over 0.8 Å is passed over, so the easiest way in may be lower. It lay 2.9 Å from the slab. That is no saddle, it includes any rearranging of the layer, and the factor has no entropy. In rev-vdW-DF2 it takes 1.9 eV/Å to hold it there, so it's on a steep slope, and the top lies elsewhere. The layer moved by up to 0.3 Å in that relaxation, so a point further in may lie higher.", "above_the_free_molecule_eV": {"rev-vdW-DF2": 0.63, "r²SCAN+rVV10": 0.72, "optB88-vdW": 0.66, "RPBE": 2.8, "range": "2.17 eV, 180% of their mean size (0.09 eV without RPBE)", "signs": "agree"}, "°C": [200, 300, 400], "log10_Boltzmann_factor": {"rev-vdW-DF2": [-6.7, -5.5, -4.7], "r²SCAN+rVV10": [-7.7, -6.4, -5.4], "optB88-vdW": [-7.1, -5.8, -5.0], "RPBE": [-29.8, -24.6, -21.0], "range": [23.1, 19.1, 16.3], "range_without_RPBE": [1.0, 0.9, 0.7]}}, "in_rev-vdW-DF2": {"bonded": "it lies clear of the slab", "bonded_on_the_clean_face": "Mo to 1 Mo and 2 Si; I to 1 Si (×4)", "bonds_to_the_slab_Å": "none, and the nearest contact is 4.95 Å", "own_bonds_Å": {"Mo1–I2": 2.57, "Mo1–I3": 2.57, "Mo1–I4": 2.57, "Mo1–I5": 2.57}, "bader_charge_e": 0.18, "bader_charges_e": {"Mo1": 1.09, "I2": -0.23, "I3": -0.25, "I4": -0.22, "I5": -0.21}, "work_function_eV": {"the_layer_alone": 5.7, "with_it": 5.2}, "moment_of_the_cell_μB": 1.85, "wavenumbers_cm-1": "7 7 12 17 21 23 45 48 51 53 55 163 259 259 261", "to_the_nearest_spectators_Å": ["I2–Cl(l) 3.81", "I4–Cl(l) 3.81", "I5–Cl(l) 3.82"], "structure_Å": "Mo1 0.00 0.00 4.89; I2 -0.58 -2.49 5.22; I3 0.46 1.08 7.18; I4 -1.96 1.24 3.77; I5 2.11 0.22 3.44; Cl(l) -1.14 -2.47 1.44; Cl(l) -0.16 1.30 0.41; Cl(l) 2.85 -1.83 0.30"}, "notes": ["MoI4* is bound differently on the clean face (Mo to 1 Mo and 2 Si; I to 1 Si (×4)), so the two faces' values are of unlike states."], "doubts": ["Some of these results are doubtful; see the notes after them."], "notes_on_the_results": {"doubts": ["MoI4*, with the layer, moves an atom of the slab by about 1.36 Å, so it doesn't simply lie on the face as that was cut.", "On PET-MAD 20 of 112 starts of MoI4* broke up, so it may split where it reaches the slab, as most of those starts put it in a ready hole in the layer. Its state is only the lowest that stayed whole.", "In rev-vdW-DF2 2 of 5 starts of MoI4* on the clean face didn't stay as they were. The lowest of those became MoI2* + 2 I*, 1.99 eV below the given state, which may be short-lived.", "On PET-MAD 25 of 112 starts of MoI4* on the clean face broke up, so it may split as it lands. Its state is only the lowest that stayed whole."]}, "run_times": ["a search for a fragment's layers with the learned potential PET-MAD (102 atoms): 1,778 s on 16 vCPUs (AMD EPYC).", "anneals by molecular dynamics, and relaxations with a learned potential, and not DFT (94 atoms): 93 s on one shared H100.", "relaxations with a learned potential, and not DFT, 2 runs (94 to 99 atoms): 1 to 2 s each on one shared H100.", "rev-vdW-DF2 relaxation of a slab in our DFT code, 9 runs (94 to 99 atoms): 45 to 944 s each on 16 vCPUs (AMD EPYC, Intel Xeon).", "rev-vdW-DF2 single point on a slab in our DFT code, with a search for lower electronic states, 7 runs (94 to 99 atoms): 84 to 918 s each on 16 vCPUs (AMD EPYC, Intel Xeon).", "a search for a fragment's poses with the learned potential PET-MAD (89 atoms): 1,385 s on 16 vCPUs (AMD EPYC).", "a search for a fragment's poses among spectators with the learned potential PET-MAD (99 atoms): 1,429 s on 16 vCPUs (AMD EPYC).", "r²SCAN+rVV10 single point on a slab in our DFT code, with a search for lower electronic states, 4 runs (94 to 99 atoms): 311 to 873 s each on 16 vCPUs (AMD EPYC, Intel Xeon).", "optB88-vdW single point on a slab in our DFT code, with a search for lower electronic states, 4 runs (94 to 99 atoms): 55 to 376 s each on 16 vCPUs (AMD EPYC, Intel Xeon).", "RPBE single point on a slab in our DFT code, with a search for lower electronic states, 4 runs (94 to 99 atoms): 34 to 860 s each on 16 vCPUs (AMD EPYC, Intel Xeon).", "rev-vdW-DF2 force constants of an adsorbate by finite differences in our DFT code (99 atoms): 819 s on 16 vCPUs (Intel Xeon).", "rev-vdW-DF2 relaxation with a molecule's height held in our DFT code, with the learned potential PET-MAD choosing the steps, 2 runs (99 atoms): 258 to 260 s each on 16 vCPUs (AMD EPYC, Intel Xeon)."]}